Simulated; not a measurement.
{"formula": "CaCuAl6", "space_group": "P4/mmm", "property": "electric field gradients and quadrupole couplings", "method": {"name": "r²SCAN", "program": "dft", "known_error": "In our tests on 74 crystals, 83 quadrupole couplings of various elements lay typically 10% from the measured ones, and within 25% four times in five, though small ones can be far off."}, "notes": ["The gradients are for atoms at rest. Vzz is the tensor's principal value of largest size. A coupling is the size of eQVzz/h, for the isotope's tabulated quadrupole moment Q (Stone, IAEA, INDC(NDS)-0833, 2021). A site's number counts its element's sites in the structure's order."], "caution": "Some of these results are doubtful; see the notes after them.", "structure": {"cell": {"a": 4.177, "c": 8.58}, "sites": [["Ca", "1a", 0, 0, 0], ["Cu", "1b", 0, 0, 0.5], ["Al", "2h", 0.5, 0.5, 0.1491], ["Al", "4i", 0, 0.5, 0.3365]], "relaxed_in": "r²SCAN", "starting_structure": "a calculated one from the Alexandria database"}, "values": {"sites": {"Ca": {"Vzz_1e21_V_per_m2": 1.19, "asymmetry": 0.0, "isotope": "43Ca", "quadrupole_coupling_size_MHz": 1.17, "highest_NQR_line_MHz": 0.251}, "Cu": {"Vzz_1e21_V_per_m2": -0.76, "asymmetry": 0.0, "Vzz_axis": "along c", "isotope": "63Cu", "quadrupole_coupling_size_MHz": 4.02, "highest_NQR_line_MHz": 2.01}, "Al1": {"Vzz_1e21_V_per_m2": -0.58, "asymmetry": 0.0, "isotope": "27Al", "quadrupole_coupling_size_MHz": 2.04, "highest_NQR_line_MHz": 0.613}, "Al2": {"Vzz_1e21_V_per_m2": 0.89, "asymmetry": 0.42, "isotope": "27Al", "quadrupole_coupling_size_MHz": 3.16, "highest_NQR_line_MHz": 0.918}}}, "ground_state": {"method": "r²SCAN", "program": "dft", "energy_above_hull_meV_per_atom": 14, "magnetic_order": "none"}, "notes_on_the_results": {"notes": ["At Cu, a coarser mesh of k-points changes the gradient by 16%.", "By Löwdin's projections, Cu's d orbitals hold 9.67 electrons, and dxy + dx²−y² − (dxz + dyz)/2 − dz² is −0.02, with z along the axis of Vzz. These counts move charge from anions to cations, so they compare only between sites with like neighbours, and to about 0.03 electron. A positive imbalance makes Vzz more positive, but uneven p orbitals, which aren't counted, often outweigh it.", "At Ca, Al1 and Al2, a coarser mesh of k-points may change the gradient by up to a quarter, or by 0.04 × 10²¹ V/m² where it is small."]}, "run_times": {"this_property": ["r²SCAN single point with electric field gradients (8 atoms, 2,700 k-points): 6 s on 16 vCPUs (AMD EPYC).", "r²SCAN single point with electric field gradients (8 atoms, 1,210 k-points): 10 s on 4 vCPUs (AMD EPYC).", "r²SCAN single point (8 atoms, 576 k-points): 10 s on 4 vCPUs (AMD EPYC).", "Together these used 2.9 vCPU-minutes."]}}